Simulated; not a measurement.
{"material": "amorphous Al₀.₇Zr₀.₃O₁.₂N₀.₃ on Ge", "family": "amorphous insulators on silicon, germanium and other cubic channels", "design": {"channel": "Ge", "host": "Al", "guest": "Zr", "share": 0.3, "nitrogen": 0.2}, "what": "one cell of amorphous Al₀.₇Zr₀.₃O₁.₂N₀.₃", "formula": "Al32Zr14N14O55", "method": "Quenched from the melt with the learned potential PET-MAD, which also gave the vibrations, and relaxed with its cell in r²SCAN (our DFT code). The gap with vibrations is from one snapshot, so its difference from the gap at rest is noisy. A gap is at Γ. It passes over one filled level for every 20 anions, and up to as many empty ones that are spread over fewer than ten atoms. The optical permittivity is from r²SCAN in VASP.", "check_against_measurements": {"summary": "This method failed its check, against internal photoemission from one group on 12 channels and photoemission from seven groups on silicon. Between channels, a change in the insulator's conduction edge over the channel's valence edge was 0.68 eV off (root mean square), where 0.5 was allowed and predicting no change gives 0.70. A change of insulator was 0.69 eV off for electrons, against 0.64, and 0.87 for holes, against 0.92. Without silica, both were about twice as far off as predicting no change. Against internal photoemission, the conduction edges of insulators other than silica lay 0.5 eV too low on silicon, on average, and 0.5 eV too high on germanium. Barriers for holes were 0.7 eV too high on average, and Al₂O₃'s and HfO₂'s on silicon 0.9 to 2.3 eV too high. Nine of the alloy channels weren't compared, SiGe among them. The channel's gap, which the barrier for electrons subtracts, is unchecked, as are the density, the permittivity and the bonds.", "properties": {}}, "caveats": ["By our own rule, a cell is partly crystallised if its cations' strongest Bragg peak is over half a perfect crystal's. Glassy ones have 0.15 to 0.4 of it, and some lie between.", "The hybrid's gaps of these glasses can miss those of real films by about 2 eV either way. Silica's is 9.9 eV against a measured 8.9 (Afanas'ev and Stesmans, 2000)."], "quench_ps": 13.8, "partly_crystallised": false, "density_g_cm3": 3.798, "optical_permittivity_zz": 3.62, "gap_ev": {"r2scan": 3.492, "hse06": 4.412, "dielectric_dependent_pbe0": 5.391, "dielectric_dependent_pbe0_with_vibrations": 5.34}, "cations": {"Al": {"anions_around": 4.344, "median_bond_angstrom": 1.822}, "Zr": {"anions_around": 6.143, "median_bond_angstrom": 2.147}}, "largest_force_left_ev_angstrom": 0.03, "structure_from_learned_potential": {"lattice_angstrom": [[11.188, 0.0, 0.0], [0.0, 11.188, 0.0], [0.0, 0.0, 11.188]], "sites_fractional": [["N", 0.1208, 0.8054, 0.9074], ["Al", 0.6143, 0.9097, 0.472], ["N", 0.4893, 0.294, 0.1272], ["O", 0.3558, 0.483, 0.291], ["Al", 0.0094, 0.7775, 0.7917], ["O", 0.9275, 0.0706, 0.0992], ["Zr", 0.0643, 0.0254, 0.2311], ["Zr", 0.6343, 0.8068, 0.7646], ["Al", 0.3919, 0.9492, 0.6304], ["O", 0.8187, 0.7005, 0.2194], ["O", 0.2911, 0.9745, 0.8547], ["Al", 0.5839, 0.1648, 0.0809], ["O", 0.7077, 0.6868, 0.6153], ["Zr", 0.6393, 0.655, 0.2559], ["O", 0.6979, 0.0425, 0.5194], ["Zr", 0.2052, 0.5053, 0.1719], ["Al", 0.6794, 0.5787, 0.5036], ["Al", 0.3326, 0.511, 0.6492], ["N", 0.5019, 0.7782, 0.2197], ["Zr", 0.8489, 0.8585, 0.3169], ["N", 0.3276, 0.0544, 0.5163], ["N", 0.6506, 0.6154, 0.824], ["O", 0.9004, 0.8225, 0.4802], ["O", 0.1259, 0.1583, 0.6656], ["O", 0.1561, 0.9648, 0.0728], ["Zr", 0.312, 0.7735, 0.8528], ["O", 0.1241, 0.91, 0.5313], ["O", 0.6796, 0.989, 0.7924], ["Al", 0.1439, 0.9687, 0.9141], ["O", 0.3036, 0.1419, 0.0089], ["O", 0.4776, 0.434, 0.6701], ["Al", 0.2118, 0.7613, 0.5611], ["N", 0.2238, 0.3866, 0.0151], ["O", 0.025, 0.8412, 0.2268], ["O", 0.7349, 0.1574, 0.0023], ["O", 0.1338, 0.183, 0.162], ["O", 0.715, 0.9482, 0.1906], ["Al", 0.8363, 0.1158, 0.47], ["Zr", 0.4018, 0.3199, 0.9759], ["N", 0.0511, 0.5934, 0.1119], ["O", 0.5115, 0.9753, 0.3683], ["Al", 0.7875, 0.6167, 0.7352], ["Al", 0.6084, 0.0502, 0.6596], ["O", 0.9126, 0.42, 0.2037], ["Al", 0.1504, 0.2267, 0.0103], ["Al", 0.9752, 0.9111, 0.5791], ["Zr", 0.4852, 0.3615, 0.2927], ["O", 0.0261, 0.4361, 0.5541], ["O", 0.6846, 0.8067, 0.3792], ["O", 0.8353, 0.277, 0.4658], ["O", 0.1219, 0.1273, 0.3881], ["Al", 0.7988, 0.0807, 0.1917], ["O", 0.2664, 0.6257, 0.9628], ["O", 0.8854, 0.5053, 0.6919], ["Al", 0.3849, 0.1045, 0.8509], ["Al", 0.8608, 0.4259, 0.5469], ["O", 0.8557, 0.7439, 0.7974], ["O", 0.3352, 0.8389, 0.0444], ["O", 0.2707, 0.6734, 0.2], ["O", 0.5265, 0.2759, 0.4748], ["Al", 0.6421, 0.5379, 0.968], ["Al", 0.2237, 0.2887, 0.6935], ["O", 0.642, 0.4516, 0.247], ["Al", 0.3793, 0.2097, 0.4834], ["Al", 0.9081, 0.1578, 0.9686], ["N", 0.1993, 0.4512, 0.7365], ["N", 0.2775, 0.6022, 0.5219], ["O", 0.8608, 0.1522, 0.8159], ["O", 0.6964, 0.4371, 0.5848], ["Zr", 0.9486, 0.4651, 0.0146], ["O", 0.2741, 0.9926, 0.2517], ["Zr", 0.1753, 0.4547, 0.4602], ["O", 0.4934, 0.0293, 0.1212], ["Al", 0.9899, 0.0956, 0.7373], ["Al", 0.6924, 0.1423, 0.8471], ["N", 0.5477, 0.8855, 0.6174], ["Zr", 0.1501, 0.7664, 0.0935], ["O", 0.5166, 0.4477, 0.9155], ["O", 0.3554, 0.2256, 0.3258], ["O", 0.3883, 0.6224, 0.7563], ["Al", 0.2025, 0.2272, 0.295], ["O", 0.9931, 0.291, 0.9929], ["Al", 0.5625, 0.9294, 0.2249], ["Al", 0.1924, 0.5025, 0.8945], ["O", 0.3167, 0.8172, 0.4369], ["Al", 0.3254, 0.0018, 0.0998], ["N", 0.5465, 0.6025, 0.4091], ["Al", 0.4735, 0.7526, 0.0599], ["O", 0.456, 0.0668, 0.7151], ["O", 0.526, 0.1655, 0.9204], ["N", 0.8171, 0.5217, 0.4098], ["O", 0.0351, 0.5356, 0.8687], ["Al", 0.1627, 0.0691, 0.5312], ["O", 0.1052, 0.5919, 0.352], ["O", 0.7787, 0.4765, 0.9984], ["Al", 0.5865, 0.3303, 0.6124], ["O", 0.5006, 0.7973, 0.8985], ["O", 0.3207, 0.2447, 0.81], ["O", 0.0807, 0.6913, 0.6697], ["N", 0.2817, 0.3248, 0.5443], ["Zr", 0.3798, 0.662, 0.362], ["O", 0.1514, 0.3745, 0.2951], ["N", 0.8896, 0.045, 0.3282], ["Al", 0.3523, 0.9615, 0.3821], ["O", 0.5738, 0.6263, 0.0752], ["O", 0.7018, 0.2023, 0.2242], ["Al", 0.516, 0.5367, 0.7833], ["O", 0.0689, 0.1081, 0.8973], ["O", 0.9361, 0.067, 0.581], ["O", 1.0, 0.9303, 0.7381], ["Zr", 0.9478, 0.5864, 0.2812], ["O", 0.2979, 0.8301, 0.6769], ["Zr", 0.7819, 0.3579, 0.302], ["Al", 0.0471, 0.5273, 0.6997], ["O", 0.6429, 0.2085, 0.7018]]}, "structure_after_r2scan": {"lattice_angstrom": [[11.085, 0.077, 0.196], [0.077, 10.987, 0.029], [0.196, 0.029, 11.552]], "sites_fractional": [["N", 0.1084, 0.8112, 0.9088], ["Al", 0.6119, 0.9227, 0.4626], ["N", 0.4947, 0.2801, 0.1127], ["O", 0.3767, 0.4736, 0.2863], ["Al", 0.0041, 0.7794, 0.7943], ["O", 0.9212, 0.0779, 0.105], ["Zr", 0.062, 0.0225, 0.2312], ["Zr", 0.6383, 0.8123, 0.748], ["Al", 0.3935, 0.9512, 0.6245], ["O", 0.8164, 0.703, 0.2197], ["O", 0.2854, 0.9754, 0.851], ["Al", 0.574, 0.1444, 0.0519], ["O", 0.7162, 0.6865, 0.6195], ["Zr", 0.6395, 0.6546, 0.2601], ["O", 0.6994, 0.0523, 0.51], ["Zr", 0.2115, 0.4942, 0.1809], ["Al", 0.688, 0.5884, 0.5047], ["Al", 0.3292, 0.5027, 0.6516], ["N", 0.4946, 0.776, 0.2394], ["Zr", 0.846, 0.8629, 0.3189], ["N", 0.3247, 0.053, 0.5129], ["N", 0.6426, 0.6165, 0.8242], ["O", 0.9009, 0.8229, 0.4748], ["O", 0.1225, 0.1554, 0.6676], ["O", 0.1563, 0.9595, 0.0763], ["Zr", 0.321, 0.7761, 0.8434], ["O", 0.1219, 0.9053, 0.5362], ["O", 0.6878, 0.9942, 0.7732], ["Al", 0.1426, 0.9724, 0.9224], ["O", 0.3018, 0.1371, 0.0103], ["O", 0.4782, 0.429, 0.6731], ["Al", 0.2125, 0.7609, 0.5644], ["N", 0.2211, 0.3862, 0.0183], ["O", 0.0235, 0.8318, 0.2322], ["O", 0.7282, 0.1528, 0.9924], ["O", 0.1338, 0.1825, 0.1663], ["O", 0.7126, 0.9593, 0.1988], ["Al", 0.8417, 0.1215, 0.4683], ["Zr", 0.3961, 0.3146, 0.9712], ["N", 0.059, 0.593, 0.1162], ["O", 0.5092, 0.9843, 0.3611], ["Al", 0.785, 0.6121, 0.7415], ["Al", 0.6097, 0.057, 0.6502], ["O", 0.9198, 0.4349, 0.2094], ["Al", 0.1434, 0.2264, 0.0171], ["Al", 0.9699, 0.905, 0.5788], ["Zr", 0.504, 0.3354, 0.2752], ["O", 0.0329, 0.4427, 0.5579], ["O", 0.6832, 0.8097, 0.3796], ["O", 0.8502, 0.2838, 0.4684], ["O", 0.1221, 0.1196, 0.3884], ["Al", 0.7968, 0.0928, 0.2052], ["O", 0.2604, 0.6324, 0.9544], ["O", 0.8856, 0.4978, 0.6976], ["Al", 0.3844, 0.0996, 0.841], ["Al", 0.8681, 0.4311, 0.5498], ["O", 0.8511, 0.7412, 0.7994], ["O", 0.3414, 0.8359, 0.0389], ["O", 0.2909, 0.6613, 0.1798], ["O", 0.532, 0.2717, 0.4774], ["Al", 0.6291, 0.5465, 0.9692], ["Al", 0.221, 0.2846, 0.7], ["O", 0.6458, 0.458, 0.2574], ["Al", 0.3835, 0.2102, 0.4857], ["Al", 0.9051, 0.158, 0.9705], ["N", 0.1946, 0.4476, 0.7454], ["N", 0.2762, 0.5969, 0.5275], ["O", 0.8648, 0.1591, 0.8178], ["O", 0.7007, 0.4414, 0.5788], ["Zr", 0.9408, 0.4732, 0.0241], ["O", 0.2766, 0.9969, 0.2498], ["Zr", 0.1817, 0.4465, 0.4618], ["O", 0.4928, 0.0168, 0.1123], ["Al", 0.9828, 0.0934, 0.7295], ["Al", 0.6981, 0.1434, 0.8351], ["N", 0.5512, 0.8935, 0.6049], ["Zr", 0.1493, 0.7586, 0.0765], ["O", 0.5083, 0.4486, 0.9158], ["O", 0.3636, 0.2198, 0.3314], ["O", 0.3819, 0.617, 0.7535], ["Al", 0.2126, 0.2105, 0.2936], ["O", 0.9835, 0.2958, 0.003], ["Al", 0.5593, 0.928, 0.2235], ["Al", 0.1867, 0.5035, 0.8982], ["O", 0.313, 0.8136, 0.4345], ["Al", 0.3251, 0.9969, 0.0977], ["N", 0.5521, 0.6103, 0.4199], ["Al", 0.4257, 0.7202, 0.111], ["O", 0.4523, 0.0754, 0.703], ["O", 0.5231, 0.1543, 0.9056], ["N", 0.8317, 0.5338, 0.4149], ["O", 0.0281, 0.5389, 0.8772], ["Al", 0.1581, 0.0666, 0.5308], ["O", 0.1275, 0.5848, 0.3396], ["O", 0.7699, 0.4925, 0.0071], ["Al", 0.59, 0.3324, 0.6062], ["O", 0.492, 0.8245, 0.8465], ["O", 0.3146, 0.2428, 0.8152], ["O", 0.0786, 0.6915, 0.6755], ["N", 0.2841, 0.3245, 0.5551], ["Zr", 0.3855, 0.6507, 0.3748], ["O", 0.1651, 0.3627, 0.3025], ["N", 0.8921, 0.0486, 0.3291], ["Al", 0.3495, 0.9599, 0.3798], ["O", 0.5534, 0.6242, 0.0817], ["O", 0.7098, 0.2205, 0.2491], ["Al", 0.5125, 0.5334, 0.7827], ["O", 0.0661, 0.112, 0.9101], ["O", 0.9365, 0.0675, 0.5773], ["O", 0.9869, 0.9292, 0.733], ["Zr", 0.9617, 0.6059, 0.2834], ["O", 0.2988, 0.8311, 0.6724], ["Zr", 0.7939, 0.3728, 0.3146], ["Al", 0.0471, 0.5269, 0.7067], ["O", 0.649, 0.2133, 0.6969]]}, "run_times": ["r²SCAN and HSE06 on the channel's crystal in our DFT code (8 atoms): 44 s on 16 vCPUs (Intel Xeon).", "melt, quench and vibrations of the glass with PET-MAD, 6 runs (115 atoms): 2,243 to 3,361 s each on 4 vCPUs (AMD EPYC).", "r²SCAN relaxation of the glass in our DFT code, 6 runs (115 atoms): 124 to 427 s each on 16 vCPUs (AMD EPYC).", "levels of the glass in our DFT code, once with HSE06 and twice with dielectric-dependent PBE0, 6 runs (115 atoms): 169 to 324 s each on 16 vCPUs (AMD EPYC, Intel Xeon).", "melt and quench of the insulator on the channel with PET-MAD, 10 runs (245 atoms): 569 to 1,751 s each on 16 vCPUs (AMD EPYC, Intel Xeon).", "r²SCAN relaxation of the stack in our DFT code, 10 runs (245 atoms): 228 to 1,145 s each on 16 vCPUs (AMD EPYC, Intel Xeon)."]}